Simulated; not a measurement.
{"formula": "PuSe", "space_group": "R-3m", "property": "relaxed structure and formation energy", "method": {"name": "r²SCAN", "program": "dft", "known_error": "On compounds of Pa to Cm in our tests, with or without rVV10, it missed over 50 measured formation enthalpies by 0.07 to 0.08 eV per atom and 147 volumes by 2.2% on average."}, "notes": ["A learned potential took the relaxation's first steps, and DFT finished it. No distortion of lower symmetry was looked for, except any that an order of spins or orbitals brings, so the crystal may be unstable against one.", "The values with spin–orbit coupling rest on a further run, with no atom moved and the spins started along c. All the others leave it out. With Pa to Cm we haven't tested the coupling's effect on the formation energy, which can differ much between functionals.", "The hull is built from a list of measured and predicted phases of these elements, in the same method. Most of those were relaxed by a learned potential and then loosely by DFT, which in a few left the potential's cell as it was.", "In our tests the cohesive energies of Th to Cm missed by up to 1 eV per atom.", "The density takes Pu's mass number as 244.", "The states at the Fermi level are averaged over about 0.1 eV.", "A partly filled 5f shell has several states in r²SCAN, and a calculation can end in one that is up to 0.1 eV per atom above the lowest, with another gap and another ranking of the magnetic orders. In our tests, r²SCAN's volumes for metals with moments on plutonium ran from 6% too small to 10% too large. An order of the 5f electrons can distort a crystal far more here than it really does: in our tests it strained a cubic one by 3.5%.", "The moments on plutonium are the spins alone, without the orbital moment, which opposes the spin and is usually as large or larger. The real moments on plutonium, and their order, may be quite different, and in many such metals they vanish. With five 5f electrons plutonium's real moment is about 1 μB at most, and with six it is zero, so a larger spin here doesn't mean a larger real moment.", "Plutonium has no stable isotope, so this crystal is radioactive.", "DFT can miss strong correlation in the 5f bands of plutonium, so the real states at the Fermi level may be quite different.", "r²SCAN can give a metal moments that are too large, or that the real one lacks, and can choose the wrong order."], "caution": "Some of these results are doubtful; see the notes after them.", "values": {"formation_energy_eV_per_atom": -1.94, "energy_above_hull_meV_per_atom": 0, "cohesive_energy_eV_per_atom": 4.82, "band_gap_eV": 0.0, "states_at_fermi_level_per_eV_per_atom": 0.7, "unenhanced_sommerfeld_coefficient_mJ_per_K2_per_mol_of_atoms": 1.64, "density_g_per_cm3": 10.51, "volume_Å3_per_atom": 25.53, "magnetic_order": "antiferromagnetic", "kind_of_order_is_decided_in_this_method": true, "net_moment_μB_per_formula_unit": 0.0, "formation_energy_with_spin_orbit_eV_per_atom": -1.88, "band_gap_with_spin_orbit_eV": 0.0, "states_at_fermi_level_with_spin_orbit_per_eV_per_atom": 0.61, "dimensions_of_bonding": 3, "is_polar": false, "nearest_neighbours_Å": {"Pu–Se": 2.95}, "neighbours": {"Pu": "6 Se at 2.95 Å [PuSe₆ octahedron]", "Se": "6 Pu at 2.95 Å"}, "lowest_mixture_of_other_formulas": [{"formula": "Pu3Se4", "space_group": "I-43d", "share_of_atoms": 0.875, "formation_energy_eV_per_atom": -2.002, "structure_is_from": "the Materials Project"}, {"formula": "Pu", "space_group": "C2/m", "share_of_atoms": 0.125, "formation_energy_eV_per_atom": -0.025, "lies_below_the_elements_reference": true, "structure_is_from": "the Materials Project"}], "energy_above_that_mixture_meV_per_atom": -185}, "measured": ["Measured at an unlisted temperature, in space group Fm-3m: a = 5.773 Å (Chem. Extended Defects Non-Metal Solids, Proc. Inst. Advan. Study 1969, 124, 1970; COD 1537641). The relaxed volume is 6.2% larger. The relaxed crystal is less symmetric than the measured one: its cell's shape differs by strains of up to 4.5%.", "Measurements find no magnetic order (quoted by Suzuki and Oppeneer, arXiv:0909.2163, 2009).", "The measured melting point is 2348 K (quoted by Wikipedia).", "Measured on PuSe (Fm-3m): volume 24.05 Å³/atom (diffraction)."], "structure": {"cell": {"a": 4.072, "c": 10.668}, "sites": [["Pu", "3a", 0, 0, 0], ["Se", "3b", 0, 0, 0.5]], "relaxed_in": "r²SCAN", "before_relaxation": {"source": "a measured one from the Crystallography Open Database", "space_group": "Fm-3m", "cell": {"a": 5.773}, "sites": [["Pu", "4a", 0, 0, 0], ["Se", "4b", 0.5, 0.5, 0.5]]}}, "notes_on_the_results": {"notes": ["Its volume ends 6% larger than in the measured structure from which it began, which is beyond the usual error.", "The crystal's relaxation began in space group Fm-3m with 2 atoms in the primitive cell, and didn't keep that symmetry.", "The formation energy is relative to distorted δ-Pu (not its usual form, antiferromagnetic in r²SCAN, unlike the real metal) and trigonal Se.", "No other structure of this formula was found to lie lower."]}, "run_times": {"relaxation_and_ground_state": ["r²SCAN single point, 7 runs (spin-polarised): from 4 s (2 atoms, 6×6×6 k-mesh) to 28 s (4 atoms, 864 k-points, light settings) on 4 vCPUs (AMD EPYC), summing to 1.7 min.", "r²SCAN relaxation, 3 runs (spin-polarised): from 32 s (2 atoms, 16×16×16 k-mesh, 4 steps) to 42 s (4 atoms, 392 k-points, 5 steps) on 4 vCPUs (AMD EPYC), summing to 1.9 min.", "r²SCAN relaxation (4 atoms, 2,048 k-points, spin-polarised, 4 steps): 47 s on 16 vCPUs (AMD EPYC).", "r²SCAN single point with band energies (4 atoms, 2,048 k-points, bands at 213 k-points, spin-polarised): 29 s on 16 vCPUs (AMD EPYC).", "r²SCAN single point with density of states (4 atoms, 1,372 k-points, spin-polarised): 13 s on 16 vCPUs (AMD EPYC).", "r²SCAN+SOC single point with density of states (4 atoms, 1,372 k-points): 1.9 min on 16 vCPUs (AMD EPYC).", "Together these used 68 vCPU-minutes."]}}